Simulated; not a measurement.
{"material": "amorphous SiO₂/largely crystalline HfO₂ with an oxide layer of 75% Zr and 25% Lu", "family": "dipole layers between amorphous silica and largely crystalline hafnia", "design": {"dopant": "Zr", "codopant": "Lu", "share": 25}, "added_cations_1e14_per_cm2": {"Lu": 1.81, "Zr": 5.44}, "method": "Learned potentials made this structure. NEP89 quenched the two films, and PET-MAD relaxed them, and then, with every mass set to 25 u, melted the middle of the stack at 5000 K, held it at 3200 K for 4.5 ps, cooled it to 1400 K in 9 ps and then to 100 K, and relaxed it. r²SCAN at 500 eV (PAW, Γ point, dipole correction) then relaxed it for up to 12 steps, towards 0.12 eV/Å. Atoms tagged 0 stayed where the potentials put them, and those tagged 2 moved as one body. The undoped stacks' and crystalline oxides' values were calculated beforehand in the DFT code, with the same PAW files. A threshold shift is the vacuum step of a blank, which is the same stack with a layer of HfO₂, less this stack's.", "check_against_measurements": "This method missed its check: for six elements, differences between mean shifts were 0.32 V off, where 0.25 was allowed and predicting no change gives 0.44. That supports a large change's direction, and not its size. The other quantities are unchecked. No measured shift was compared for Lu. No measured shift was compared for Zr.", "limits": "There is no silicon channel, gate metal or fixed charge, and the layer was put at the interface by hand. The potentials have no explicit long-range electrostatics. PET-MAD's energies favour large dipoles more than r²SCAN's do, so it probably exaggerates differences between layers. The slab's free faces can set its gap. The melt's height is fixed by an assumed volume for each oxide, which the added thickness mostly repeats.", "note": "This is one small glass. Its step scatters from glass to glass by 0.6 to 1.2 V, depending on the layer, so only the mean of many is a prediction. A state's shares are as the DFT code divides it among the atoms, and another division would give other shares.", "zero_of_the_shifts": "The blank only adds HfO₂ to HfO₂, which should shift nothing, yet its vacuum step lies 0.26 ± 0.05 V from that of the stack with no layer, for an unknown cause. So the zero of these shifts is unsure by about that much, and those from the blank were mostly more negative than the measured ones. This layer's mean shift is negative from the blank and positive from the stack with no layer, so the calculation doesn't show which way it moves a threshold.", "threshold_shift_of_all_cells_V": {"mean": -0.093, "standard_error": 0.061, "cells": 127, "mean_from_the_stack_with_no_layer": 0.165}, "r2SCAN": {"vacuum_step_hafnia_less_silica_eV": -0.822, "slab_gap_eV": 4.166, "highest_filled_state_shares": {"Si": 0.01, "O": 0.9, "Hf": 0.04, "Lu": 0.05, "Zr": 0.0}, "lowest_empty_state_shares": {"Si": 0.01, "O": 0.35, "Hf": 0.09, "Lu": 0.02, "Zr": 0.54}, "threshold_shift_V": -1.019, "largest_force_left_eV_per_angstrom": 0.087, "dopants": {"Lu": {"effective_coordination_number": 4.71, "oxygen_bond_angstrom": 2.18, "share_of_its_oxygens_on_Si": 0.73, "share_of_its_oxygens_on_Hf": 0.18}, "Zr": {"effective_coordination_number": 5.24, "oxygen_bond_angstrom": 2.073, "share_of_its_oxygens_on_Si": 0.54, "share_of_its_oxygens_on_Hf": 0.42}}, "Si_O_Si_bridges": 39, "oxygens_on_one_Si": 18, "O_O_bonds": 0}, "structure_from_the_learned_potentials": {"cell_angstrom": [10.5, 10.5, 29.0], "elements": "Si O O O O Si Si O O O Si O Si O O Si Si O Si Si O O O O O O O Si O O Si O O O O O O O Si O Si Si O O Si O Si O O O O Si O O O O Si O O O Si O O Si O O Si O O Si Si Si O O O O Hf O O Hf Hf O O O O O Hf O O O O O Hf O O O Hf O O O O O O Hf O O Hf Hf Hf O O O O O Hf O O Hf Hf Hf O O Hf O O Hf O O O O Hf Hf O O Hf O Hf O Hf Hf O Hf Hf O O O O O O O Lu O O Zr O O Zr O O O O O Zr Lu Zr Zr Zr", "tags": "11111010010010001101010101001101001111001001101010010010000111100101101111211121121112111212112221221111212212122111111222222121212211222212222211111111111111111111111", "positions_angstrom": [[9.244, 4.59, 11.621], [5.792, 6.778, 11.639], [2.279, 3.081, 14.896], [1.94, 3.243, 18.239], [9.029, 0.289, 18.251], [1.683, 9.349, 5.844], [9.112, 6.926, 9.465], [3.358, 4.165, 8.44], [4.925, 0.256, 5.602], [8.191, 8.111, 9.937], [9.61, 0.079, 6.029], [5.833, 0.377, 8.069], [4.242, 2.186, 11.378], [0.012, 7.313, 8.721], [5.95, 8.423, 5.273], [5.747, 9.278, 8.339], [8.523, 2.021, 9.914], [5.42, 3.236, 11.699], [7.364, 8.308, 6.117], [6.592, 0.626, 11.829], [2.105, 6.207, 7.688], [0.817, 7.068, 12.397], [8.967, 1.576, 5.851], [0.29, 4.483, 12.258], [4.511, 8.769, 7.393], [5.42, 8.717, 9.796], [7.072, 8.589, 7.7], [4.584, 9.181, 5.799], [9.887, 1.291, 10.328], [1.189, 0.258, 12.084], [1.116, 0.447, 8.15], [7.111, 1.51, 13.046], [8.209, 4.13, 6.541], [3.106, 8.949, 5.121], [9.013, 7.49, 13.512], [3.71, 8.113, 11.697], [7.274, 1.153, 10.465], [0.64, 6.893, 15.108], [8.014, 2.541, 6.773], [8.266, 6.064, 8.441], [0.103, 7.673, 13.778], [0.682, 6.831, 7.316], [0.907, 7.991, 6.238], [9.609, 9.429, 11.515], [5.187, 5.196, 15.684], [1.533, 2.036, 8.135], [0.792, 0.249, 13.677], [8.243, 2.182, 8.345], [1.58, 5.416, 10.219], [2.145, 10.183, 7.156], [6.48, 2.259, 6.365], [0.153, 10.455, 10.865], [10.131, 0.107, 7.586], [10.202, 5.732, 6.66], [6.775, 9.592, 12.213], [7.892, 6.78, 5.948], [8.597, 5.654, 6.892], [3.987, 2.076, 7.175], [8.492, 9.428, 5.709], [9.212, 6.056, 10.891], [1.424, 5.667, 11.84], [3.911, 6.437, 9.616], [8.71, 3.509, 10.556], [5.31, 1.259, 6.806], [0.48, 10.253, 5.15], [3.558, 2.12, 9.898], [3.064, 2.584, 8.373], [1.158, 10.2, 9.595], [4.928, 0.675, 11.661], [2.675, 5.5, 9.008], [4.732, 7.467, 10.586], [3.112, 1.942, 14.217], [3.681, 8.042, 19.763], [4.535, 3.994, 16.511], [1.986, 9.364, 22.065], [2.375, 5.905, 17.808], [0.029, 4.15, 18.243], [0.197, 2.736, 19.919], [8.984, 9.364, 22.063], [0.17, 9.541, 18.631], [1.962, 6.849, 19.658], [3.736, 9.038, 23.878], [7.266, 5.539, 20.285], [7.181, 0.231, 20.108], [0.352, 5.515, 20.002], [1.981, 1.391, 21.863], [2.321, 7.378, 16.068], [5.67, 8.216, 18.142], [3.814, 8.884, 16.438], [5.485, 4.112, 22.063], [7.226, 2.824, 20.184], [8.986, 4.116, 22.067], [5.517, 6.886, 19.771], [8.869, 2.982, 18.204], [3.734, 1.345, 23.818], [0.234, 6.597, 23.828], [3.736, 10.477, 22.347], [3.748, 0.296, 20.215], [7.235, 6.596, 23.823], [1.986, 4.116, 22.062], [3.589, 5.519, 20.164], [5.203, 0.358, 18.107], [3.884, 2.815, 19.719], [5.508, 1.602, 19.744], [0.238, 3.786, 23.877], [7.272, 8.024, 19.989], [5.484, 7.892, 23.453], [0.234, 10.479, 22.348], [7.286, 4.213, 18.696], [7.234, 3.786, 23.879], [0.202, 0.248, 20.246], [0.234, 9.04, 23.876], [8.982, 1.392, 21.867], [5.376, 8.323, 14.065], [3.646, 4.346, 18.337], [10.405, 1.476, 14.14], [1.916, 0.31, 18.303], [8.978, 1.663, 19.768], [9.01, 6.895, 19.743], [8.984, 7.892, 23.454], [8.986, 6.643, 21.869], [3.736, 6.596, 23.825], [5.484, 2.64, 23.453], [5.482, 1.391, 21.867], [0.234, 1.346, 23.82], [2.0, 1.77, 19.728], [7.233, 9.037, 23.878], [3.982, 6.329, 15.516], [5.482, 6.639, 21.87], [0.28, 8.064, 20.011], [8.985, 2.641, 23.453], [1.984, 7.893, 23.457], [6.131, 2.602, 17.96], [8.865, 5.508, 18.311], [0.235, 5.231, 22.354], [5.486, 9.362, 22.061], [3.736, 5.23, 22.352], [7.236, 1.345, 23.824], [7.366, 9.471, 18.48], [7.235, 5.228, 22.352], [1.984, 6.643, 21.872], [1.985, 2.641, 23.449], [7.236, 10.479, 22.35], [3.735, 3.787, 23.877], [5.348, 4.889, 14.07], [2.358, 0.434, 14.267], [9.021, 8.307, 18.173], [8.363, 4.426, 12.957], [5.524, 5.336, 18.497], [4.556, 1.433, 14.815], [0.303, 3.494, 14.498], [6.81, 9.921, 16.377], [0.344, 9.264, 14.126], [3.614, 9.571, 18.429], [0.001, 4.202, 16.332], [6.391, 6.202, 16.11], [6.009, 1.483, 16.266], [2.82, 5.39, 12.562], [1.697, 8.316, 17.858], [3.178, 2.249, 12.602], [2.83, 7.982, 14.104], [6.948, 2.894, 15.302], [4.223, 6.63, 13.281], [3.892, 9.627, 13.208], [6.679, 3.421, 13.362], [8.041, 8.158, 11.899], [5.715, 8.167, 16.016]]}, "structure_after_r2SCAN": {"cell_angstrom": [10.5, 10.5, 29.0], "elements": "Si O O O O Si Si O O O Si O Si O O Si Si O Si Si O O O O O O O Si O O Si O O O O O O O Si O Si Si O O Si O Si O O O O Si O O O O Si O O O Si O O Si O O Si O O Si Si Si O O O O Hf O O Hf Hf O O O O O Hf O O O O O Hf O O O Hf O O O O O O Hf O O Hf Hf Hf O O O O O Hf O O Hf Hf Hf O O Hf O O Hf O O O O Hf Hf O O Hf O Hf O Hf Hf O Hf Hf O O O O O O O Lu O O Zr O O Zr O O O O O Zr Lu Zr Zr Zr", "tags": "11111010010010001101010101001101001111001001101010010010000111100101101111211121121112111212112221221111212212122111111222222121212211222212222211111111111111111111111", "positions_angstrom": [[9.281, 4.674, 11.523], [5.741, 6.971, 11.638], [1.962, 3.331, 14.544], [1.796, 3.702, 18.071], [8.863, 0.74, 18.066], [1.683, 9.349, 5.844], [9.083, 6.992, 9.434], [3.358, 4.165, 8.44], [4.925, 0.256, 5.602], [8.133, 8.172, 9.871], [9.61, 0.079, 6.029], [5.833, 0.377, 8.069], [4.208, 2.188, 11.354], [0.012, 7.313, 8.721], [5.95, 8.423, 5.273], [5.747, 9.278, 8.339], [8.602, 2.115, 9.91], [5.205, 3.388, 11.698], [7.364, 8.308, 6.117], [6.597, 0.826, 11.961], [2.105, 6.207, 7.688], [0.741, 7.159, 12.357], [8.967, 1.576, 5.851], [0.286, 4.603, 12.217], [4.511, 8.769, 7.393], [5.417, 8.785, 9.804], [7.072, 8.589, 7.7], [4.584, 9.181, 5.799], [9.88, 1.242, 10.332], [1.17, 0.21, 12.12], [1.116, 0.447, 8.15], [6.706, 1.71, 13.292], [8.209, 4.13, 6.541], [3.106, 8.949, 5.121], [8.913, 7.5, 13.442], [3.559, 8.219, 11.517], [7.322, 1.55, 10.702], [0.554, 7.047, 15.059], [8.014, 2.541, 6.773], [8.266, 6.064, 8.441], [-0.011, 7.77, 13.722], [0.682, 6.831, 7.316], [0.907, 7.991, 6.238], [9.693, 9.3, 11.425], [5.121, 5.643, 15.585], [1.533, 2.036, 8.135], [0.583, 0.35, 13.68], [8.243, 2.182, 8.345], [1.585, 5.472, 10.216], [2.145, 10.183, 7.156], [6.48, 2.259, 6.365], [0.162, 10.405, 10.844], [10.131, 0.107, 7.586], [10.202, 5.732, 6.66], [7.074, 9.849, 12.245], [7.892, 6.78, 5.948], [8.597, 5.654, 6.892], [3.987, 2.076, 7.175], [8.492, 9.428, 5.709], [9.154, 6.16, 10.877], [1.423, 5.787, 11.831], [3.94, 6.44, 9.57], [8.987, 3.63, 10.354], [5.31, 1.259, 6.806], [0.48, 10.253, 5.15], [3.503, 2.102, 9.894], [3.064, 2.584, 8.373], [1.207, 10.209, 9.598], [4.991, 0.716, 11.534], [2.675, 5.5, 9.008], [4.672, 7.537, 10.526], [2.863, 2.1, 14.221], [3.528, 8.52, 19.551], [4.365, 4.478, 16.366], [1.834, 9.861, 21.871], [2.224, 6.358, 17.635], [-0.136, 4.576, 18.071], [0.037, 3.204, 19.721], [8.833, 9.861, 21.87], [0.012, 10.006, 18.449], [1.8, 7.33, 19.489], [3.585, 9.535, 23.684], [7.12, 6.025, 20.082], [7.035, 0.705, 19.927], [0.205, 5.997, 19.82], [1.83, 1.888, 21.67], [2.182, 7.755, 15.966], [5.54, 8.636, 17.927], [3.658, 9.29, 16.273], [5.334, 4.609, 21.87], [7.062, 3.304, 20.018], [8.834, 4.613, 21.873], [5.367, 7.357, 19.571], [8.689, 3.424, 18.033], [3.583, 1.842, 23.624], [0.082, 7.094, 23.634], [3.585, 10.974, 22.153], [3.594, 0.768, 20.011], [7.084, 7.093, 23.629], [1.835, 4.613, 21.868], [3.445, 6.002, 19.975], [5.118, 0.764, 17.938], [3.738, 3.277, 19.549], [5.362, 2.062, 19.563], [0.086, 4.283, 23.683], [7.117, 8.504, 19.815], [5.333, 8.388, 23.26], [0.083, 10.976, 22.154], [7.13, 4.666, 18.518], [7.082, 4.283, 23.685], [0.054, 0.731, 20.048], [0.083, 9.536, 23.683], [8.831, 1.889, 21.673], [5.112, 8.806, 13.843], [3.497, 4.803, 18.186], [10.118, 1.569, 13.938], [1.769, 0.774, 18.104], [8.813, 2.12, 19.581], [8.86, 7.354, 19.546], [8.833, 8.389, 23.26], [8.835, 7.14, 21.676], [3.585, 7.093, 23.632], [5.333, 3.137, 23.259], [5.331, 1.888, 21.673], [0.083, 1.843, 23.626], [1.851, 2.229, 19.535], [7.082, 9.534, 23.684], [3.924, 6.794, 15.403], [5.331, 7.136, 21.676], [0.127, 8.549, 19.84], [8.834, 3.138, 23.259], [1.833, 8.39, 23.264], [5.969, 3.041, 17.791], [8.729, 5.95, 18.121], [0.084, 5.728, 22.161], [5.335, 9.859, 21.868], [3.584, 5.726, 22.158], [7.084, 1.842, 23.63], [7.206, 9.914, 18.311], [7.084, 5.725, 22.158], [1.832, 7.14, 21.679], [1.834, 3.138, 23.256], [7.085, 10.976, 22.156], [3.583, 4.284, 23.684], [5.288, 5.298, 13.974], [2.075, 0.625, 14.39], [8.869, 8.755, 17.997], [8.35, 4.379, 12.805], [5.377, 5.8, 18.306], [4.264, 1.833, 14.991], [-0.079, 3.636, 14.348], [6.685, 10.342, 16.173], [0.108, 9.377, 14.117], [3.46, 10.035, 18.22], [-0.182, 4.431, 16.167], [6.321, 6.686, 15.926], [5.905, 1.85, 16.132], [2.826, 5.575, 12.541], [1.532, 8.77, 17.685], [3.154, 1.972, 12.586], [2.602, 8.276, 13.942], [6.794, 3.397, 15.238], [4.1, 6.976, 13.228], [3.435, 9.915, 12.871], [6.494, 3.722, 13.31], [7.957, 8.199, 11.836], [5.562, 8.632, 15.796]]}, "run_times": ["melt and quench of 2 cells with the learned potential PET-MAD, 64 runs (167 atoms): 2,313 to 8,141 s each on 4 vCPUs (AMD EPYC, Intel Xeon).", "r²SCAN relaxation, 128 runs (167 atoms): 123 to 738 s each on 16 vCPUs (AMD EPYC, Intel Xeon).", "HSE06 single point, 4 runs (167 atoms): 659 to 696 s each on 16 vCPUs (AMD EPYC)."]}